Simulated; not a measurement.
{"formula": "SrIn2O4", "space_group": "Pnma", "property": "surface energy and band edges", "of": {"face": "(0 0 1)", "termination": "O, with O at 0.58 Å and Sr at 0.75 Å beneath it as cut"}, "method": {"name": "r²SCAN on a slab, with HSE06 for the band edges that are marked so", "program": "dft", "known_error": "In our tests on ten faces, ionisation energies were on average 0.4 eV off in HSE06 and 0.8 in r²SCAN, and up to 1.1 and 1.7 too low (MgO), and seven faces' affinities 0.3 and 0.4 eV off on average, and up to 0.9 and 1.2; the surface energy is untested."}, "notes": ["The band edges are the crystal's own, and leave out the face's states in the gap.", "The cut breaks 18.6 Sr–O (2.68 to 2.74 Å) and 6.2 In–O (2.18 Å) bonds per nm², for the two new faces together.", "The slab is bare and stoichiometric. A learned potential (PET-OMat) chose its cut and starting positions, from which r²SCAN relaxed it, with its middle held. A reconstruction may have been missed.", "The remaining notes are on the crystal's structure and ground state.", "The gap in r²SCAN is typically 20 to 30% too narrow, by our tests."], "values": {"surface_energy_J_per_m2": 1.23, "ionisation_energy_eV": 6.02, "electron_affinity_eV": 3.42, "ionisation_energy_hse06_eV": 6.66, "electron_affinity_hse06_eV": 3.2, "gap_at_face_eV": 2.1, "filled_surface_states_above_valence_top_eV": 0.49, "tensile_surface_stress_averaged_over_directions_N_per_m": 0.5, "outer_atoms_move_out_from_slab_middle_A": {"O": -0.15}}, "structure": {"cell": {"a": 9.85, "b": 3.276, "c": 11.531}, "sites": [["Sr", "4c", 0.2442, 0.25, 0.1526], ["In", "4c", 0.0695, 0.25, 0.3887], ["In", "4c", 0.0812, 0.25, 0.8939], ["O", "4c", 0.0805, 0.25, 0.5745], ["O", "4c", 0.2933, 0.25, 0.8334], ["O", "4c", 0.3792, 0.25, 0.5211], ["O", "4c", 0.4774, 0.25, 0.2828]], "relaxed_in": "r²SCAN", "starting_structure": "a measured one from the Crystallography Open Database", "slab": {"atoms": 56, "thickness_A": 23.1, "surface_cell": {"a": 3.28, "b": 9.85, "gamma": 90.0}}}, "ground_state": {"method": "r²SCAN", "program": "dft", "energy_above_hull_meV_per_atom": 0, "magnetic_order": "none"}, "run_times": {"this_property": ["The learned potential PET-OMat, first guess at the structure, which DFT may not use (28 atoms): 8 s on 4 vCPUs (Intel Xeon).", "The learned potential PET-OMat, screening and relaxations of candidate slabs, 4 runs: from 83 s (at most 128 atoms, 1 face) to 7.1 min (at most 128 atoms, 13 faces) on 16 vCPUs, summing to 13 min.", "r²SCAN relaxation in a fixed cell, 6 runs (10 k-points, cell with vacuum): from 46 s (28 atoms, 4 steps) to 13 min (84 atoms, 6 steps) on 16 vCPUs, summing to 28 min.", "r²SCAN single point, 7 runs: from 12 s (28 atoms, 63 k-points) to 2.1 min (56 atoms, 8 k-points, cell with vacuum) on 4 vCPUs (AMD EPYC), summing to 5.3 min.", "r²SCAN single point, 5 runs (cell with vacuum): from 27 s (56 atoms, 14 k-points) to 2.1 min (84 atoms, 14 k-points) on 16 vCPUs (AMD EPYC), summing to 6.1 min.", "r²SCAN single point with band energies, 3 runs (bands at 23 k-points, cell with vacuum): from 2.4 min (56 atoms, 21 k-points) to 5.7 min (84 atoms, 14 k-points) on 16 vCPUs (AMD EPYC), summing to 12 min.", "r²SCAN single point with band energies (28 atoms, 24 k-points, bands at 1 k-point): 12 s on 4 vCPUs (AMD EPYC).", "HSE06 single point with band energies (28 atoms, 24 k-points, bands at 3 k-points): 2.7 min on 16 vCPUs (Intel Xeon).", "HSE06 single point, 3 runs (cell with vacuum): from 4.7 min (28 atoms, 8 k-points) to 19 min (56 atoms, 8 k-points) on 16 vCPUs (AMD EPYC), summing to 37 min.", "Together these used 27 vCPU-hours.", "These runs were for 3 cuts of its faces together."]}}